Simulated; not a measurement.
{"series": "infrared bands: on Si(100)-(2×1), with one H on each dimer atom: a precursor of Si binds at Si–H and loses Cl as HCl", "what_changes": "the rest of the precursor", "about": "These values are gathered from the members' own records, and the series may have further members that aren't given here. A pair of members is compared in the methods that have both. The methods disagree on it if two put it in opposite orders, each by more than any stated margin, and it's otherwise too close to tell if one is within that margin. Signs are counted likewise. A percentage is null where the mean size is within the margin. Agreement between methods doesn't show that they're right.", "quantities": [{"quantity": "the harmonic wavenumber of the highest heavy-atom stretch of Hal on M, after the step, in cm⁻¹", "methods_and_checks": ["Plane-wave PAW DFT on slabs in VASP 6.6.1, with each method's force constants at its own minimum, for the atoms around the named group alone. In the quantity's name, M stands for an added group's central atom, A for one of the face's own atoms other than C, N, O or a chalcogen, and Hal for a halogen. A mean is over r²SCAN+rVV10's modes of that motion, by our code's assignment, whatever their phase or intensity, so neither it nor a highest mode need be where a member's band peaks. The other methods' modes are matched to those. Anharmonicity, which these values lack, lowers a stretch of H by about 4%, or more if it's hydrogen-bonded. Against 31 measured bands of groups on semiconductors, r²SCAN+rVV10's wavenumbers (with anharmonicity for stretches of H, and otherwise harmonic) are a median 0.6% off, or 12 cm⁻¹, with 12 too high. 30 are within 6%, and the worst is 7% off. Of 23 differences of 20 cm⁻¹ or more between like bands, 23 have the right sign, and their median error is 30%. That passed our marks, which were a median of 2.5%, nine in ten within 6%, four signs in five, and differences to 50%."], "members": [{"member": "Si(nPr)Cl₃", "note": "Here it's the highest heavy-atom stretch of Cl on Si.", "r²SCAN+rVV10": 545.0, "rev-vdW-DF2": 524.0, "PBEsol": 537.0}, {"member": "SiCl₄", "note": "Here it's the highest heavy-atom stretch of Cl on Si.", "r²SCAN+rVV10": 570.0, "rev-vdW-DF2": 547.0, "PBEsol": 559.0}], "agreement": {"margin": 10.0, "all methods": {"on_each_member's_sign": {"agree": 2, "disagree": 0}, "on_each_pair's_order": {"agree": 1, "disagree": 0}}, "rev-vdW-DF2 against r²SCAN+rVV10": {"on_each_member's_sign": {"agree": 2, "disagree": 0}, "on_each_pair's_order": {"agree": 1, "disagree": 0}, "mean_difference": -22.0, "mean_absolute_difference_as_percent_of_the_mean_size": 3.9, "mean_absolute_difference_in_changes_between_members_as_percent_of_their_mean_size": 8.0}, "PBEsol against r²SCAN+rVV10": {"on_each_member's_sign": {"agree": 2, "disagree": 0}, "on_each_pair's_order": {"agree": 1, "disagree": 0}, "mean_difference": -9.5, "mean_absolute_difference_as_percent_of_the_mean_size": 1.7, "mean_absolute_difference_in_changes_between_members_as_percent_of_their_mean_size": 12.0}}}]}